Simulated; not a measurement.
{"property": "hyperfine couplings of a paramagnetic defect, as ESR and ENDOR would see them", "host": "monoclinic HfO₂", "formula": "HfO2", "defect": "Pb on a site of Hf", "symbol": "Pb_Hf", "charge": -1, "spin_S": "1/2", "method": "Every coupling is calculated by DFT, and not measured, in the plane-wave PAW program VASP 6.6.1 (a patched build), with the tensors as in Szász, Hornos, Marsman and Gali (Phys. Rev. B 88, 075202). Each is under its method's name: the screened hybrid HSE06; DD-PBE0, an unscreened hybrid with a share of 1/ε∞ = 0.22 of exact exchange (with ε∞ from r²SCAN in our DFT code); the meta-GGA r²SCAN; or the GGA PBEsol. With less exact exchange a trapped carrier tends to spread further. The cell has 144 sites, on r²SCAN's lattice from our DFT code, with the Γ point alone, a cutoff of 400 eV and the PAW files Hf_sv, O and Pb_d. The starting structure and the spin came from an earlier search over sites, shapes and spins, in r²SCAN and HSE06 in our DFT code. HSE06 relaxed it at that spin, aiming at forces under 0.05 eV/Å. Each method was then made self-consistent at that one structure and spin, from HSE06's orbitals. The contact term includes VASP's perturbative term for the core's polarisation at O, which VASP finds with a GGA's potential in every method. It leaves out the frozen core's polarisation at Hf and Pb. No quadrupole coupling is given for Hf, as the field gradient there depends too much on the PAW file or on spin–orbit coupling. The calculation is scalar-relativistic, with no spin–orbit coupling, and so has no g shift and no orbital term. It has no vibrations either. Nuclear spins, moments and abundances are from EasySpin's table, after Stone (IAEA INDC(NDS)-0658 and 0650).", "lab_check": "For nuclei other than transition-metal guests' own, the method passed its check against 73 measured couplings of 45 centres: HSE06's median error in a coupling's size was 7%, with 65 within 30%. DD-PBE0's was 7%, r²SCAN's 10% and PBEsol's 19%. HSE06's median error in 16 measured quadrupole couplings' sizes was 8%, and 58 of 71 centres had the point group of their source's model. Signs weren't checked, and many of the measured values were read from abstracts or from others' tables. Another 8 measured centres have no finished calculation.", "known_error": "In tests in HSE06 on a few centres, the largest coupling of the atom with the most spin changed by up to 7% in a cell twice as large (5 centres, in SiC, AlN, Si₃N₄ and HfO₂), by up to 3% with a higher cutoff and finer grids (9 centres), and by under 1% when relaxed further (10). In the first two of those tests, weaker couplings changed by up to 11% and 6%. All of those were at the Γ point. For five more centres in smaller cells of InGaZnO₄, In₂O₃ and ZnO, three of them at a mean-value point, the higher cutoff and finer grids changed none by over 4%. In narrower gaps the spin reaches further, and the errors are larger: for Se⁺ in Si, in PBEsol, 512 sites on a mesh changed the nearest Si's coupling by about 20%, and a weaker one by over a factor of two. Each PAW file was tested on a few small radicals or free ions, against all-electron X2C in PySCF in the same functional, with the coupling's operator by our own code. Each isotope below has VASP's error in a for the worst test with s-like spin, and for the worst with pure p or d spin, whose a comes from polarisation alone, where there was such a test. Those errors are percentages of the all-electron HSE06 value, and a positive one lies on the side away from zero. With p or d spin, much of r²SCAN's and PBEsol's difference from HSE06 in a is this error in the core's treatment, so b and the atoms' spins compare the functionals more fairly. The field gradients weren't tested in that way. Quadrupole couplings of B, Zn, Ga, Ge and In may be somewhat off. Searching 47 defects again, with three times the random moves, found a state that was over 0.1 eV lower at 5 of their 154 stable charges (3%), all in oxides.", "definitions": "Couplings are for H = S·A·I, with the state's whole spin S, and include the sign of the isotope's magnetic moment. The isotropic part a is the contact term. The axial part b is half of the dipolar principal value of largest size, so an axial tensor has a + 2b along its axis and a − b across it. At g = 2, 28.0 MHz splits a line by 1 mT. Vzz is the electric field gradient's principal value of largest size, and η is |Vxx − Vyy|/|Vzz|. In the methods other than HSE06, b and Vzz are from the principal values whose axes lie nearest to HSE06's. An atom's spin is the net spin, in electrons, of all the space that is nearer to it than to any other atom, so a vacancy's is shared among its neighbours. The parts by angular momentum are those within its PAW sphere, which misses much of a diffuse orbital and can take in some of a neighbour's. Places are in Å from the defect's middle. They and the axes are in the Cartesian frame of the primitive cell below. A small v is a vacancy.", "notes": ["In the search this charge was never the lowest, at any Fermi level in the gap, so it would be seen only out of equilibrium, as after light or irradiation."], "structure_in_HSE06": {"in_words": "One Pb lies on a 7-fold site of Hf, with 7 O at 2.16 to 2.46 Å.", "atoms_as_element_x_y_z_spin": ["Pb 0.00 0.00 0.00 0.35", "O 1.86 1.05 0.33 0.10", "O 1.13 -1.70 -0.75 0.09", "O 0.73 -0.72 2.04 0.06", "O -0.80 1.53 -1.52 0.11", "O -1.74 -1.24 1.09 0.07", "O -1.25 1.62 1.26 0.06", "O -1.27 -1.18 -1.75 0.06"]}, "spin_on_all_atoms_by_element": {"HSE06": {"Hf": 0.04, "O": 0.62, "Pb": 0.35}, "DD-PBE0": {"Hf": 0.04, "O": 0.62, "Pb": 0.34}, "r²SCAN": {"Hf": 0.04, "O": 0.63, "Pb": 0.32}, "PBEsol": {"Hf": 0.06, "O": 0.65, "Pb": 0.29}}, "isotopes": {"²⁰⁷Pb": {"I": "1/2", "γ/2π_MHz/T": 9.034, "natural_abundance_percent": 22.1, "tests_on_radicals": {"with s-like spin": {"all_electron_a_in_HSE06_MHz": 6962, "VASP's_error_percent": {"HSE06": 10, "r²SCAN": 14, "PBEsol": 14}}, "with pure p spin": {"all_electron_a_in_HSE06_MHz": 895, "VASP's_error_percent": {"HSE06": 6, "r²SCAN": 21, "PBEsol": 16}}, "VASP's_error_in_b_in_HSE06_percent": 4}}, "¹⁷O": {"I": "5/2", "γ/2π_MHz/T": -5.774, "Q_barn": -0.0256, "natural_abundance_percent": 0.038, "tests_on_radicals": {"with s-like spin": {"all_electron_a_in_HSE06_MHz": -275, "VASP's_error_percent": {"HSE06": 3, "r²SCAN": 15, "PBEsol": 6}}, "with pure p spin": {"all_electron_a_in_HSE06_MHz": -58.8, "VASP's_error_percent": {"HSE06": 5, "r²SCAN": 69, "PBEsol": 19}}, "VASP's_error_in_b_in_HSE06_percent": 2}}, "¹⁷⁷Hf": {"I": "7/2", "γ/2π_MHz/T": 1.728, "Q_barn": 3.37, "natural_abundance_percent": 18.6, "tests_on_radicals": {"with pure d spin": "none", "with s-like spin": {"all_electron_a_in_HSE06_MHz": 511, "VASP's_error_percent": {"HSE06": 10, "r²SCAN": 10, "PBEsol": 12}}, "VASP's_error_in_b_in_HSE06_percent": -7}}}, "about_the_shells": "No symmetry was imposed on the runs. The approximate point group has those of the crystal's operations that keep the nearby atoms within 0.07 Å (0.2 Å in a flexible network, if its bonds match), and the main spins and their couplings within 15%, in HSE06 or on a mesh if one was run. Spins and tensors are averaged over it, since the supercell and its k-point often have less symmetry than the defect. Where they split like nuclei by more than that, the group found is too low. A shell is the nuclei of one element that lie about as far from the defect's middle and whose principal values match within about 5% of the largest, by symmetry or by chance. Its values are their mean, and its place, neighbours and axis are those of one of them. Only the defect's own atoms, those with the most spin and the most strongly coupled are given, and none that lies nearly as close to the defect's image in the next cell. The values are for one frozen structure, whose spin can be gathered on fewer atoms than ESR finds. A real centre that hops or tunnels between like distortions shows their average, and one on another of the host's sites may differ.", "approximate_point_group": "C1", "shells": [{"nucleus": "²⁰⁷Pb", "count": 1, "role": "the defect's own and the one with the most spin in HSE06", "place_Å": "0.00 0.00 0.00", "neighbours": "7 O at 2.16 to 2.46 Å", "spin_on_each_atom": {"HSE06": 0.346, "DD-PBE0": 0.34, "r²SCAN": 0.323, "PBEsol": 0.294}, "spin_in_its_sphere_in_HSE06": {"s": 0.363, "p": 0.001, "d": 0.001}, "isotropic_a_MHz": {"HSE06": 43817, "DD-PBE0": 43172, "r²SCAN": 42512, "PBEsol": 37371}, "axial_b_MHz": {"HSE06": 26.3, "DD-PBE0": 25.8, "r²SCAN": 25.3, "PBEsol": 22.3}, "principal_values_in_HSE06_MHz": [43870, 43801, 43781]}, {"nucleus": "¹⁷O", "count": 1, "place_Å": "-0.80 1.53 -1.52", "from_the_nearest_atom_with_the_most_spin_Å": 2.3, "neighbours": "3 Hf at 2.12 to 2.19 Å and 1 Pb at 2.30 Å", "spin_on_each_atom": {"HSE06": 0.106, "DD-PBE0": 0.106, "r²SCAN": 0.107, "PBEsol": 0.104}, "spin_in_its_sphere_in_HSE06": {"s": 0.009, "p": 0.084}, "isotropic_a_MHz": {"HSE06": -74.5, "DD-PBE0": -72.9, "r²SCAN": -73.4, "PBEsol": -59.1}, "core's_part_of_a_in_HSE06_MHz": 13.2, "axial_b_MHz": {"HSE06": -16.6, "DD-PBE0": -16.6, "r²SCAN": -16.6, "PBEsol": -15.3}, "principal_values_in_HSE06_MHz": [-108, -57.9, -57.7], "axis_of_b_in_HSE06": "0.41 -0.63 0.66", "quadrupole_coupling_eQVzz/h_MHz": {"HSE06": -1.05, "DD-PBE0": -1.04, "r²SCAN": -1.0, "PBEsol": -1.08}, "η_in_HSE06": 0.19}, {"nucleus": "¹⁷O", "count": 1, "place_Å": "1.13 -1.70 -0.75", "from_the_nearest_atom_with_the_most_spin_Å": 2.18, "neighbours": "2 Hf at 1.99 to 2.08 Å and 1 Pb at 2.18 Å", "spin_on_each_atom": {"HSE06": 0.094, "DD-PBE0": 0.094, "r²SCAN": 0.094, "PBEsol": 0.091}, "spin_in_its_sphere_in_HSE06": {"s": 0.008, "p": 0.079}, "isotropic_a_MHz": {"HSE06": -65.0, "DD-PBE0": -63.7, "r²SCAN": -64.0, "PBEsol": -52.4}, "core's_part_of_a_in_HSE06_MHz": 12.2, "axial_b_MHz": {"HSE06": -15.4, "DD-PBE0": -15.4, "r²SCAN": -15.2, "PBEsol": -14.0}, "principal_values_in_HSE06_MHz": [-95.9, -49.7, -49.5], "axis_of_b_in_HSE06": "-0.45 0.82 0.35", "quadrupole_coupling_eQVzz/h_MHz": {"HSE06": -2.65, "DD-PBE0": -2.62, "r²SCAN": -2.5, "PBEsol": -2.52}, "η_in_HSE06": 0.53}, {"nucleus": "¹⁷O", "count": 1, "place_Å": "1.86 1.05 0.33", "from_the_nearest_atom_with_the_most_spin_Å": 2.16, "neighbours": "2 Hf at 1.99 to 2.08 Å and 1 Pb at 2.16 Å", "spin_on_each_atom": {"HSE06": 0.097, "DD-PBE0": 0.097, "r²SCAN": 0.099, "PBEsol": 0.098}, "spin_in_its_sphere_in_HSE06": {"s": 0.008, "p": 0.083}, "isotropic_a_MHz": {"HSE06": -61.7, "DD-PBE0": -60.5, "r²SCAN": -61.5, "PBEsol": -50.1}, "core's_part_of_a_in_HSE06_MHz": 13.2, "axial_b_MHz": {"HSE06": -16.4, "DD-PBE0": -16.3, "r²SCAN": -16.4, "PBEsol": -15.4}, "principal_values_in_HSE06_MHz": [-94.4, -45.5, -45.2], "axis_of_b_in_HSE06": "0.90 0.33 0.29", "quadrupole_coupling_eQVzz/h_MHz": {"HSE06": -1.97, "DD-PBE0": -1.94, "r²SCAN": -1.83, "PBEsol": -1.85}, "η_in_HSE06": 0.52}, {"nucleus": "¹⁷O", "count": 1, "place_Å": "-1.25 1.62 1.26", "from_the_nearest_atom_with_the_most_spin_Å": 2.4, "neighbours": "3 Hf at 2.08 to 2.21 Å and 1 Pb at 2.40 Å", "spin_on_each_atom": {"HSE06": 0.06, "DD-PBE0": 0.06, "r²SCAN": 0.06, "PBEsol": 0.06}, "spin_in_its_sphere_in_HSE06": {"s": 0.005, "p": 0.042}, "isotropic_a_MHz": {"HSE06": -43.1, "DD-PBE0": -42.3, "r²SCAN": -42.6, "PBEsol": -34.7}, "core's_part_of_a_in_HSE06_MHz": 6.53, "axial_b_MHz": {"HSE06": -8.6, "DD-PBE0": -8.59, "r²SCAN": -8.52, "PBEsol": -7.96}, "principal_values_in_HSE06_MHz": [-60.3, -34.5, -34.4], "axis_of_b_in_HSE06": "-0.52 0.70 0.49", "quadrupole_coupling_eQVzz/h_MHz": {"HSE06": -1.21, "DD-PBE0": -1.22, "r²SCAN": -1.27, "PBEsol": -1.32}, "η_in_HSE06": 0.16}, {"nucleus": "¹⁷O", "count": 1, "place_Å": "-1.74 -1.24 1.09", "from_the_nearest_atom_with_the_most_spin_Å": 2.4, "neighbours": "3 Hf at 2.12 to 2.21 Å and 1 Pb at 2.40 Å", "spin_on_each_atom": {"HSE06": 0.068, "DD-PBE0": 0.068, "r²SCAN": 0.067, "PBEsol": 0.066}, "spin_in_its_sphere_in_HSE06": {"s": 0.004, "p": 0.051}, "isotropic_a_MHz": {"HSE06": -32.7, "DD-PBE0": -31.9, "r²SCAN": -33.0, "PBEsol": -24.4}, "core's_part_of_a_in_HSE06_MHz": 8.16, "axial_b_MHz": {"HSE06": -10.3, "DD-PBE0": -10.2, "r²SCAN": -10.1, "PBEsol": -9.23}, "principal_values_in_HSE06_MHz": [-53.3, -22.5, -22.4], "axis_of_b_in_HSE06": "0.60 0.55 -0.58", "quadrupole_coupling_eQVzz/h_MHz": {"HSE06": -0.66, "DD-PBE0": -0.67, "r²SCAN": -0.74, "PBEsol": -0.78}, "η_in_HSE06": 0.89}, {"nucleus": "¹⁷O", "count": 1, "place_Å": "0.73 -0.72 2.04", "from_the_nearest_atom_with_the_most_spin_Å": 2.29, "neighbours": "2 Hf at 2.02 to 2.04 Å and 1 Pb at 2.29 Å", "spin_on_each_atom": {"HSE06": 0.062, "DD-PBE0": 0.062, "r²SCAN": 0.063, "PBEsol": 0.064}, "spin_in_its_sphere_in_HSE06": {"s": 0.003, "p": 0.05}, "isotropic_a_MHz": {"HSE06": -23.5, "DD-PBE0": -22.9, "r²SCAN": -24.3, "PBEsol": -17.6}, "core's_part_of_a_in_HSE06_MHz": 8.27, "axial_b_MHz": {"HSE06": -10.2, "DD-PBE0": -10.2, "r²SCAN": -10.2, "PBEsol": -9.64}, "principal_values_in_HSE06_MHz": [-43.9, -13.4, -13.2], "axis_of_b_in_HSE06": "0.39 -0.27 0.88", "quadrupole_coupling_eQVzz/h_MHz": {"HSE06": 1.28, "DD-PBE0": 1.24, "r²SCAN": 1.05, "PBEsol": 1.03}, "η_in_HSE06": 0.54}, {"nucleus": "¹⁷⁷Hf", "count": 1, "place_Å": "2.86 -2.66 -0.45", "from_the_nearest_atom_with_the_most_spin_Å": 3.93, "neighbours": "7 O at 1.99 to 2.25 Å", "spin_on_each_atom": {"HSE06": 0.008, "DD-PBE0": 0.008, "r²SCAN": 0.008, "PBEsol": 0.009}, "spin_in_its_sphere_in_HSE06": {"d": 0.008}, "isotropic_a_MHz": {"HSE06": 6.02, "DD-PBE0": 6.18, "r²SCAN": 5.06, "PBEsol": 5.53}, "axial_b_MHz": {"HSE06": 0.85, "DD-PBE0": 0.86, "r²SCAN": 0.78, "PBEsol": 0.83}, "principal_values_in_HSE06_MHz": [7.72, 5.32, 5.01], "axis_of_b_in_HSE06": "0.88 -0.34 0.33"}], "agreement_between_methods": {"about": "Each is against HSE06. The overlap is 1 − Σ|s − s′|/Σ(|s| + |s′|) over all atoms, and is 1 where their spins are the same. The counts and the mean are over the shells above that have a principal value of 5 MHz or more in HSE06, and the mean is of the changes' sizes, in the principal value whose axis lies nearest to that of HSE06's largest. DD-PBE0 has nearly HSE06's share of exact exchange in this host, so their agreement is little test.", "DD-PBE0": {"overlap_of_the_atoms'_spins": 0.99, "shells_with_the_same_sign_of_a": "8 of 8", "same_strongest_shell": true, "mean_change_in_the_largest_principal_value_percent": 2}, "r²SCAN": {"overlap_of_the_atoms'_spins": 0.98, "shells_with_the_same_sign_of_a": "8 of 8", "same_strongest_shell": true, "mean_change_in_the_largest_principal_value_percent": 3}, "PBEsol": {"overlap_of_the_atoms'_spins": 0.94, "shells_with_the_same_sign_of_a": "8 of 8", "same_strongest_shell": true, "mean_change_in_the_largest_principal_value_percent": 15}}, "host_crystal": {"space_group": "P2_1/c", "primitive_cell_Å": ["5.1136 0.0000 -0.0068", "0.0000 5.1816 0.0000", "-0.8647 0.0000 5.2237"], "supercell_matrix": [[-1, 2, -1], [1, 2, 1], [2, -1, -1]], "nearest_image_Å": 12.4}, "run_times": ["a rough start in PBEsol or PBEsol+U, an HSE06 relaxation, and the couplings in HSE06 and then in the three other methods, in VASP (144 atoms): 5,930 s on 16 vCPUs (AMD EPYC)."]}